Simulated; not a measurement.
{"formula": "PrSn2", "space_group": "Cmmm", "property": "orbital make-up of the electronic states", "method": {"name": "r²SCAN, with Löwdin's projections of the states", "program": "our DFT code", "known_error": "In our tests on 61 crystals, our DFT code and VASP agreed within 0.05 eV on a centre and 1 point on a share nine times in ten, but another choice of orbitals often changes a share by 10 to 60% of itself, and typically moves a centre by 0.1 eV, or by 0.3 for an early metal's d and 0.7 for a metal's p."}, "notes": ["Our DFT code projects the states on free atoms' orbitals, made orthogonal by Löwdin's method, and our own script averages over energy, so counts and shares are approximate.", "A shell's centre is the mean energy of the middle 80% of its filled states, over all its element's atoms, and its marks are the means around their 10% and 90% points. Its count includes its share of the bonds, so a formally empty shell has one too.", "Energies are from the Fermi level, and states are counted down to −17 eV. A shell may have gaps between its marks, so its centre is a mean and needn't be a level. Weight in a distant band can pull a mark far out, and the centre too.", "Densities of states are of both spins, and are converged to about 5%, except beside narrow peaks and in dips. Those at the Fermi level are averaged over about 0.1 eV, so beside a steep edge they take in its tail.", "The rest of the states lies in shells that aren't named, such as most elements' outer s, or in no orbital, as between the atoms. Most metals' empty p shells aren't projected on, so their neighbours' counts and shares take in part of that weight.", "The d shell of Pr is wide enough to take in part of the neighbours' states, so its weight in the filled states and at the Fermi level can be too high.", "These states are calculated without spin–orbit coupling, which would split Sn 5p.", "The remaining notes are on the crystal's structure and ground state.", "Pr is calculated as trivalent, with its 4f electrons held in the core, so their moment and levels are left out. Its PAW file is pslibrary's, regenerated with an added f projector that was set by agreement with VASP.", "The ground state's values with spin–orbit coupling are our DFT code's without it, plus the changes that VASP finds in r²SCAN, since our DFT code can't add it with our PAW files that hold 4f electrons in the core."], "values": {"filled_shells": {"Pr 5d": {"electrons_per_atom": 2.4, "centre_eV": -2.04, "lower_mark_eV": -6.7, "upper_mark_eV": -0.5}, "Sn 5s": {"electrons_per_atom": 1.4, "centre_eV": -7.06, "lower_mark_eV": -8.9, "upper_mark_eV": -3.5}, "Sn 5p": {"electrons_per_atom": 2.6, "centre_eV": -2.17, "lower_mark_eV": -5.9, "upper_mark_eV": -0.6}}, "states_at_the_fermi_level_per_eV_per_atom": 0.4, "mean_states_per_eV_per_atom_in_ranges_from_the_fermi_level": {"−1.5 to 0 eV": 0.71, "−0.3 to 0 eV": 0.43, "0 to 0.3 eV": 0.39, "0 to 1.5 eV": 0.38}, "shares_at_the_fermi_level_percent": {"Sn 5p": 55, "Pr 5d": 36, "Sn 5s": 6, "the rest": 3}, "states_at_the_fermi_level_per_eV_per_atom_of_its_element": {"Pr 5d": 0.44, "Sn 5s": 0.034, "Sn 5p": 0.33}}, "structure": {"cell": {"a": 4.484, "b": 16.769, "c": 4.571}, "sites": [["Pr", "4i", 0, 0.3574, 0], ["Sn", "2a", 0, 0, 0], ["Sn", "2c", 0.5, 0, 0.5], ["Sn", "4j", 0, 0.1912, 0.5]], "relaxed_in": "r²SCAN", "starting_structure": "a calculated one from the Materials Project"}, "ground_state": {"method": "r²SCAN", "program": "our DFT code", "energy_above_hull_meV_per_atom": 0, "magnetic_order_without_4f_moments": "none"}, "notes_on_the_results": {"notes": ["Within 1.5 eV of the Fermi level the density of states, per eV and atom and averaged over about 0.1 eV, is highest (0.97) at the lower end of that range. Within 1.5 eV of the Fermi level it is lowest (0.31) at +0.80 eV."]}, "run_times": {"this_property": ["Our DFT code, r²SCAN single point with density of states (6 atoms, 8×8×8 k-mesh, 15×15×15 k-mesh for the density of states): 33 s on 16 vCPUs (AMD EPYC)."]}}